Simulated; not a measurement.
{"formula": "Ba6As3S", "space_group": "P2_1/c", "property": "magnetic ground state among collinear orders", "method": {"name": "r²SCAN+rVV10", "program": "dft", "known_error": "On metals with no moment on V to Ni or in an f shell in our tests, it told rightly whether a magnet has a net moment or is an antiferromagnet in 4 of 7, gave moments to 7 of 18 that have no magnetic order, and made weak magnets' moments several times too large. Its competing phases and elements may have used any of our builds. Put on one zero, their energies agreed within 0.13 meV per atom in nine of ten, but about one magnetic run in fifty ended in another state."}, "notes": ["The moments are spins alone, and a site's is that within a sphere whose radius is about 0.4 of its atom's shortest bond.", "A label such as Ba1 counts that element's sites, in the structure's order.", "The polarisation is averaged over about 0.1 eV.", "r²SCAN+rVV10 can give a metal moments that are too large, or that the real one lacks, and can choose the wrong order."], "caution": "Some of these results are doubtful; see the notes after them.", "values": {"magnetic_order": "ferromagnetic", "kind_of_order_is_decided_in_this_method": false, "net_moment_μB_per_formula_unit": 0.96, "magnetisation_T": 0.029, "site_moments_μB": {"Ba1": 0.05}, "spin_polarisation_at_fermi_level_percent": 89, "list_of_orders": [{"order": "parallel spins", "energy_meV_per_magnetic_atom": 0}, {"order": "no moments", "energy_meV_per_magnetic_atom": 28}]}, "structure": {"cell": {"a": 7.79, "b": 8.703, "c": 13.789, "beta": 123.17}, "sites": [["Ba", "4e", 0.0972, 0.0629, 0.2527], ["Ba", "4e", 0.2613, 0.6875, 0.0789], ["Ba", "4e", 0.4023, 0.187, 0.0774], ["As", "2a", 0, 0, 0], ["As", "4e", 0.3002, 0.0992, 0.7517], ["S", "2d", 0.5, 0, 0.5]], "relaxed_in": "r²SCAN+rVV10", "starting_structure": "a calculated one from the Alexandria database"}, "ground_state": {"method": "r²SCAN+rVV10", "program": "dft", "energy_above_hull_meV_per_atom": 101}, "notes_on_the_results": {"notes": ["By their coarse meshes of k-points, the list's energies can be several meV off.", "The magnetic order is undecided, since a rougher run with opposed spins, which are slight within the atomic spheres, ended near or below parallel spins and wasn't followed up. The values are for the lowest of the other states.", "No state is clearly lower than this one, of those found from seven collinear starts. The list's distances and energies, per magnetic atom, are from rougher runs with fewer k-points, on the structure relaxed from parallel spins. With the two compared states relaxed and with the full k-points, the best other state lies 23 meV per magnetic atom higher. Most of the moment lies outside the spheres of the atoms that count as magnetic, so these energies aren't couplings between those atoms' spins. One rougher run, whose opposed spins are slight within the atomic spheres, ended 2.0 meV per magnetic atom above parallel spins, and isn't counted among the other states. So parallel spins may lead by less or not at all. The atoms that count as magnetic here are 1/3 of the Ba.", "It isn't a half-metal: the minority spin has a gap of 1.04 eV, but the Fermi level lies 0.23 eV above it."]}}